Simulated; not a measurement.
{"formula": "Mn2TaGe", "space_group": "I4/mmm", "property": "plasma frequency and Fermi velocity", "method": {"name": "r²SCAN", "program": "The DFT code and BoltzTraP2 26.3.1", "known_error": "In our tests on 28 metals, its plasma frequencies missed the measured ones by 13% in the median and were mostly too high, most of all in the magnets Fe and FeSn, at 1.7 and 2.6 times the measured."}, "notes": ["BoltzTraP2 interpolated the bands from 405 irreducible k-points. The sums over the Fermi surface are at 300 K, without spin–orbit coupling. The plasma frequency is Drude's, unscreened. All electrons are taken to have one mean free path λ, which isn't calculated. Correlations that make electrons heavier are left out.", "These are the figures of the magnetic order that is given, and can change much with that order.", "The remaining notes are on the crystal's structure and ground state.", "r²SCAN can give a metal moments that are too large, or that the real one lacks, and can choose the wrong order.", "r²SCAN's large moments on Mn made several metals' volumes over 5% too large in our tests."], "caution": "The crystal's structure or ground state is in some doubt; see the notes after the results.", "values": {"plasma_frequency_eV": 3.14, "rms_fermi_velocity_1e5_m_per_s": 3.05, "resistivity_times_mean_free_path_1e-16_ohm_m2": 15.9, "lowest_plasma_frequency_eV": 3.01, "highest_plasma_frequency_eV": 3.4, "resistivity_times_mean_free_path_along_best_axis_1e-16_ohm_m2": 13.8, "resistivity_times_mean_free_path_along_worst_axis_1e-16_ohm_m2": 17.2}, "structure": {"cell": {"a": 3.79, "c": 8.332}, "sites": [["Mn", "4d", 0, 0.5, 0.25], ["Ta", "2a", 0, 0, 0], ["Ge", "2b", 0, 0, 0.5]], "relaxed_in": "r²SCAN", "starting_structure": "a calculated one from the Alexandria database"}, "ground_state": {"method": "r²SCAN", "program": "dft", "energy_above_hull_meV_per_atom": 171, "magnetic_order": "antiferromagnetic", "kind_of_order_is_decided_in_this_method": false}, "notes_on_the_results": {"notes": ["The plasma frequency is 3.01 eV in the ab plane and 3.40 along c, with a root mean square of 3.14. On their own k-mesh, these sums have 0.61 states per eV and atom at the Fermi level.", "The resistivity times λ is 17.2 × 10⁻¹⁶ Ω m² in the ab plane and 13.8 along c, with a harmonic mean of 15.9.", "The remaining notes are on the crystal's structure and ground state.", "The crystal's relaxation began in space group Fm-3m with 4 atoms in the primitive cell, and didn't keep that symmetry.", "The magnetic order is undecided, since the lowest states are too close to rank with confidence.", "Against the structure on which the magnetic orders were first compared, the lowest one's relaxation strains the crystal by up to 24.8%."]}, "run_times": {"this_property": ["r²SCAN single point with band energies, 5 runs (8 atoms, 726 k-points, spin-polarised): from 11 s (bands at 72 k-points) to 20 s (bands at 320 k-points) on 16 vCPUs (AMD EPYC), summing to 80 s.", "BoltzTraP2, band interpolation and Boltzmann transport, 3 runs (8 atoms, 12 bands): from 5 s (72 irreducible k-points) to 8 s (405 irreducible k-points) on 4 vCPUs (AMD EPYC), summing to 19 s.", "Together these used 23 vCPU-minutes."]}}